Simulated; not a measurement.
{"formula": "CsReO4", "space_group": "Pnma", "property": "Bader charges", "method": {"name": "r²SCAN, with Bader's analysis of the density", "program": "our DFT code", "known_error": "In our tests on over 100 crystals, our DFT code's and VASP's mean charges of an element differed by 0.01 e in the median, and by about 0.3 e at most, in perchlorates, where our DFT code's match a calculation with all the electrons."}, "notes": ["A Bader charge is not an oxidation state: in a salt it's usually smaller, and in an alloy it also counts how the atoms share the space.", "Our own script averages the atoms' charges, and gives any maximum of the density on a bond between two like atoms of a non-metal or metalloid to those atoms.", "The values leave out spin–orbit coupling.", "The remaining notes are on the crystal's structure and ground state.", "The gap in r²SCAN is typically 20 to 30% too narrow, by our tests."], "structure": {"cell": {"a": 5.719, "b": 6.04, "c": 14.295}, "sites": [["Cs", "4c", 0.0267, 0.25, 0.1286], ["Re", "4c", 0.4543, 0.25, 0.882], ["O", "4c", 0.1266, 0.25, 0.5187], ["O", "4c", 0.1615, 0.25, 0.9136], ["O", "8d", 0.0134, 0.0163, 0.6836]], "relaxed_in": "r²SCAN", "starting_structure": "a calculated one from the Materials Project"}, "values": {"mean_charges_e": {"Cs": 0.93, "Re": 2.91, "O": -0.96}, "mean_basin_volumes_Å3": {"Cs": 35.4, "Re": 12.1, "O": 19.0}}, "ground_state": {"method": "r²SCAN", "program": "our DFT code", "energy_above_hull_meV_per_atom": 0, "magnetic_order": "none"}, "run_times": {"this_property": ["Our DFT code, r²SCAN single point with Bader charges (24 atoms, 80 k-points): 16 s on 16 vCPUs (AMD EPYC)."]}}